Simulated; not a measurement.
{"formula": "Sc3RuPd2Ga3", "space_group": "P-62m", "property": "Mössbauer parameters", "of": {"nucleus": "99Ru"}, "method": {"name": "r²SCAN", "program": "dft", "known_error": "In our tests its isomer shifts missed 11 measured ones by 0.06 mm/s on average, of a range of 1.9."}, "notes": ["The parameters are for atoms at rest. Velocities are for the γ ray of 89.4 keV. The coupling is eQVzz, for the excited level's tabulated quadrupole moment Q of +231 mb (Stone, IAEA, INDC(NDS)-0833, 2021).", "The isomer shift is against Ru metal, from the density at the nucleus by a straight line that is fitted to the measured shifts of 11 sites. Four of those are complex ions, which we calculated in salts of our own choice. We haven't compared this nucleus's calculated couplings with measured ones."], "structure": {"cell": {"a": 7.348, "c": 3.241}, "sites": [["Sc", "3f", 0.3832, 0, 0], ["Ru", "1a", 0, 0, 0], ["Pd", "2d", "1/3", "2/3", 0.5], ["Ga", "3g", 0.722, 0, 0.5]], "relaxed_in": "r²SCAN", "starting_structure": "a calculated one from the Open Quantum Materials Database"}, "values": {"sites": {"Ru": {"isomer_shift_mm_per_s": -0.37, "quadrupole_coupling_mm_per_s": 0.77, "Vzz_1e21_V_per_m2": 9.95, "asymmetry": 0, "Vzz_axis": "along c"}}}, "ground_state": {"method": "r²SCAN", "program": "dft", "energy_above_hull_meV_per_atom": 2, "magnetic_order": "none"}, "notes_on_the_results": {"notes": ["By Löwdin's projections, Ru's d orbitals hold 7.52 electrons, and dxy + dx²−y² − (dxz + dyz)/2 − dz² is +0.32, with z along the axis of Vzz. These counts move charge from anions to cations, so they compare only between sites with like neighbours, and to about 0.03 electron. A positive imbalance makes Vzz more positive, but uneven p orbitals, which aren't counted, often outweigh it."]}, "run_times": {"this_property": ["r²SCAN single point with electric field gradients (9 atoms, 3,025 k-points): 18 s on 16 vCPUs (AMD EPYC).", "r²SCAN single point with electric field gradients (9 atoms, 1,620 k-points): 45 s on 4 vCPUs (AMD EPYC).", "r²SCAN single point (9 atoms, 735 k-points): 31 s on 4 vCPUs (AMD EPYC).", "Together these used 9.9 vCPU-minutes."]}}